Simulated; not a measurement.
{"formula": "Cs3Cu2I5", "space_group": "Pnma", "property": "refractive index and optical absorption", "method": {"name": "r²SCAN+rVV10 by independent particles, moved to HSE06's gap, without excitons, local fields, phonons or spin–orbit coupling", "program": "dft", "known_error": "In our tests on 54 crystals with direct gaps over 1.2 eV, it missed the refractive index measured below the gap by 3% on average, while Abbe numbers were about a quarter too high, and absorption near the edge was often only half the measured."}, "notes": ["If p, d or f levels of I form a band edge, spin–orbit coupling mixes them, which can brighten a weak or forbidden transition, though not one that parity forbids, and can shrink the spread between polarisations.", "The onsets share the error of HSE06's gap. In our tests on 80 compounds of Cu or Ag, HSE06 missed the measured gap by 0.35 eV on average, and was usually too narrow.", "The remaining notes are on the crystal's structure and ground state.", "r²SCAN+rVV10 puts Cu's and Ag's filled d levels too high, so such a compound's gap is typically 1 to 2 eV too narrow, and can close."], "caution": "Some of these results are doubtful; see the notes after them.", "values": {"refractive_index_at_long_wavelengths": 1.9, "electronic_permittivity": 3.59, "refractive_index_at_589_nm": 1.95, "refractive_index_at_589_nm_by_polarisation": {"along a": 1.92, "along b": 1.96, "along c": 1.96}, "birefringence_at_long_wavelengths": 0.035, "birefringence_at_589_nm": 0.041, "abbe_number": 23, "onset_of_direct_absorption_at_1_per_μm_eV": 4.04, "onset_above_band_gap_eV": 0.19, "onset_of_direct_absorption_at_10_per_μm_eV": 4.69, "direct_absorption_at_589_nm_per_μm": 0, "efficiency_of_an_ideal_solar_cell_0.5_μm_thick_by_direct_absorption_percent": 0.0}, "structure": {"cell": {"a": 10.089, "b": 11.576, "c": 14.145}, "sites": [["Cs", "4c", 0.0887, 0.25, 0.0505], ["Cs", "8d", 0.0521, 0.5107, 0.3224], ["Cu", "4c", 0.2118, 0.25, 0.4548], ["Cu", "4c", 0.2409, 0.25, 0.6268], ["I", "4c", 0.1593, 0.25, 0.7938], ["I", "4c", 0.2957, 0.25, 0.2841], ["I", "4c", 0.4615, 0.25, 0.0116], ["I", "8d", 0.1938, 0.5589, 0.0497]], "relaxed_in": "r²SCAN+rVV10", "starting_structure": "a measured one from the Crystallography Open Database"}, "measured": ["The measured optical gap is 4.25 eV, as the lowest-energy peak, at 10 K, by photoluminescence excitation spectroscopy, on a single crystal, taken here to be of the form with space group Pnma (van Blaaderen et al., Chemistry of Materials, 2023).", "A measured optical gap includes the effect of vibrations, which usually narrow it, by as much as 1 eV in the widest gaps. The exciton's binding lowers it too, and only some calculations include that. It can lie above a calculated one where the gap is indirect or forbidden, or where it is read from a Tauc plot, which depends on the kind of transition that is assumed."], "ground_state": {"method": "r²SCAN+rVV10", "program": "dft", "energy_above_hull_meV_per_atom": 0, "magnetic_order": "none"}, "notes_on_the_results": {"notes": ["Every transition is moved up by 0.91 eV, which makes the least direct gap 3.86 eV, as in HSE06. That is also its band gap.", "The transition across r²SCAN+rVV10's least direct gap, at Γ, is weak: its Kane energy 2|p|²/m is 0.43 eV, as a mean over polarisations (0.00 along a, 0.00 along b and 1.3 along c). The first transition at that point whose mean Kane energy is 1 eV or more lies 0.20 eV higher.", "Some polarisation reaches 1 per μm at 3.95 eV, and at 4.07 eV all of them do, a spread of 0.12 eV. By axis, it is first reached at 3.95 eV along a, 4.07 eV along b and 4.02 eV along c.", "Up to 11 eV, the mean ε₂, smoothed by 0.1 eV, has a peak of 6.5 at 7.8 eV.", "Spin–orbit coupling, which is left out, narrows the least direct gap by 0.18 eV, and may move the onsets by as much."]}, "run_times": {"this_property": ["HSE06 single point (40 atoms, 4 k-points): 37 s on 32 vCPUs (AMD EPYC).", "r²SCAN+rVV10 single point with independent-particle optics (40 atoms, 12 k-points, 272 empty bands, k·p interpolation between the k-points): 13 min on 32 vCPUs (AMD EPYC).", "r²SCAN+rVV10 single point with independent-particle optics (40 atoms, 12 k-points, 1 k-point for the optics, 104 empty bands): 61 s on 16 vCPUs (AMD EPYC).", "Together these used 7.7 vCPU-hours."]}}